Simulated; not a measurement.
{"formula": "La2AgGa", "space_group": "P4/mmm", "property": "plasma frequency and Fermi velocity", "method": {"name": "r²SCAN", "program": "The DFT code and BoltzTraP2 26.3.1", "known_error": "In our tests on 28 metals, its plasma frequencies missed the measured ones by 13% in the median and were mostly too high, most of all in the magnets Fe and FeSn, at 1.7 and 2.6 times the measured."}, "notes": ["BoltzTraP2 interpolated the bands from 192 irreducible k-points. The sums over the Fermi surface are at 300 K, without spin–orbit coupling. The plasma frequency is Drude's, unscreened. All electrons are taken to have one mean free path λ, which isn't calculated. Correlations that make electrons heavier are left out.", "These are the figures of the magnetic order that is given, and can change much with that order."], "caution": "The crystal's structure or ground state is in some doubt; see the notes after the results.", "values": {"plasma_frequency_eV": 3.71, "rms_fermi_velocity_1e5_m_per_s": 4.94, "resistivity_times_mean_free_path_1e-16_ohm_m2": 19.4, "lowest_plasma_frequency_eV": 3.31, "highest_plasma_frequency_eV": 3.89, "resistivity_times_mean_free_path_along_best_axis_1e-16_ohm_m2": 17.5, "resistivity_times_mean_free_path_along_worst_axis_1e-16_ohm_m2": 24.5, "spin_polarisation_of_current_percent": -21}, "structure": {"cell": {"a": 3.738, "c": 7.796}, "sites": [["La", "2g", 0, 0, 0.2585], ["Ag", "1c", 0.5, 0.5, 0], ["Ga", "1d", 0.5, 0.5, 0.5]], "relaxed_in": "r²SCAN", "starting_structure": "a calculated one from the Alexandria database"}, "ground_state": {"method": "r²SCAN", "program": "dft", "energy_above_hull_meV_per_atom": 24, "magnetic_order": "ferromagnetic"}, "notes_on_the_results": {"notes": ["The plasma frequency is 3.89 eV in the ab plane and 3.31 along c, with a root mean square of 3.71.", "The resistivity times λ is 17.5 × 10⁻¹⁶ Ω m² in the ab plane and 24.5 along c, with a harmonic mean of 19.4.", "The mean plasma frequency is 2.33 eV for the majority spin and 2.89 eV for the minority spin, which add in squares. In these sums the two spins have 0.30 and 0.29 states per eV and atom, with root-mean-square velocities of 4.36 and 5.47 × 10⁵ m/s. With one relaxation time, the current's spin polarisation is 21%, in favour of the minority spin.", "The remaining notes are on the crystal's structure and ground state.", "DFT often gives a metal weak moments that the real one lacks, so this one's may not be real."]}, "run_times": {"this_property": ["r²SCAN single point with band energies, 3 runs (4 atoms, 1,960 k-points, spin-polarised): from 12 s (bands at 320 k-points) to 14 s (bands at 75 k-points) on 16 vCPUs (AMD EPYC), summing to 39 s.", "BoltzTraP2, band interpolation and Boltzmann transport, 2 runs (4 atoms, 8 bands): 7 s (75 irreducible k-points) and 7 s (192 irreducible k-points) on 4 vCPUs (AMD EPYC).", "Together these used 11 vCPU-minutes."]}}